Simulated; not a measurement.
{"formula": "SrCrAsO6", "space_group": "P312", "property": "lattice thermal conductivity", "of": {"temperature_K": 600}, "method": {"name": "the phonons' Boltzmann equation with three-phonon, four-phonon and isotope scattering but none by spins, and wave-like tunnelling between branches, on forces from r²SCAN+U", "program": "The DFT code, phono3py 4.13 and FourPhonon 1.3, with our own scripts for the force constants", "known_error": "In our test of r²SCAN near 300 K on 7 crystals with such strongly damped phonons, it was typically a factor of 1.4 from the measured value, and mostly too low. None of those was a metal or a magnet, or held hydrogen."}, "notes": ["The crystal is taken as perfectly ordered, and any mixing of its elements on one kind of site, as in a solid solution, would usually lower the conductivity, and greatly if their masses differ widely.", "The conductivity is a mean over directions, for the perfect lattice as it is at 0 K, whether or not that survives to this temperature.", "The force constants were fitted to the forces in 158 randomly displaced supercells, with Born charges found by perturbation theory with PBEsol+U, on the crystal as relaxed in that, with a U of 2.8 eV on Cr.", "The forces are those of the ferromagnetic state that was calculated, at 0 K. Heat that the spins carry is left out, and so is their scattering of phonons. That scattering would lower the lattice's part, above all where the spins are disordered. In our test at 300 K, MnF₂, MnO and MnTe, and NiO and Fe₂O₃ with a U, came out at 0.7 to 1.4 times their measured conductivities, but Cr₂O₃ at 3.4 times.", "The strongest bonds set the cubic forces' share, which says little of a loosely held atom.", "The carriers' medians are weighted by the heat that each mode carries, and that of the free path needn't be the product of the other two. These medians follow whichever modes still carry the heat, so more scattering can raise them.", "Branches are counted from the lowest at each wavevector.", "The phonons' mesh has 1,089 wavevectors, and a listed mode's share of the heat is that of all its equivalent wavevectors together. The modes nearest Γ also stand for the longer waves that the mesh misses, so their shares, and those of the lowest frequencies, depend on the mesh.", "Tunnelling between branches is in the conductivity, and is left out of the shares of the heat and of the medians.", "The heat capacity and the diffusivity too are the vibrations' alone.", "Wavevectors q are in the reciprocal axes of the conventional cell.", "The remaining notes are on the crystal's structure and ground state.", "r²SCAN+U can choose the wrong magnetic order, or give one to a crystal that really has none."], "caution": "Some of these results are doubtful; see the notes after them.", "values": {"conductivity_W_per_m_K": 2.6, "conductivity_by_axis_W_per_m_K": {"a": 3.0, "b": 3.0, "c": 1.8}, "isotopically_pure_conductivity_W_per_m_K": 2.6, "conductivity_in_100_nm_grains_W_per_m_K": 2.3, "conductivity_by_axis_within_one_100_nm_grain_W_per_m_K": {"a": 2.7, "b": 2.7, "c": 1.4}, "frequency_below_which_heat_is_carried_in_100_nm_grains_cm-1": {"50%": 74, "90%": 239}, "percent_of_heat_by_the_lowest_three_branches_in_100_nm_grains": 74, "lattice_thermal_diffusivity_mm2_per_s": 0.87, "isochoric_heat_capacity_MJ_per_m3_K": 3.01, "heat_carriers": {"median_free_path_nm": 8.7, "median_speed_km_per_s": 3.4, "median_lifetime_ps": 2.8, "percent_of_heat_capacity_that_carries_half_the_heat": 0.99}, "frequency_below_which_heat_is_carried_cm-1": {"50%": 65, "90%": 208}, "percent_of_heat_by_frequency_cm-1": {"0 to 50": 24, "50 to 100": 51, "100 to 150": 9, "150 to 200": 6, "200 to 250": 2, "250 to 300": 1, "300 to 350": 1, "350 to 400": 2, "over 400": 5}, "percent_of_heat_by_branch": {"1": 25, "2": 25, "3": 27, "4": 4, "5": 1, "6": 4, "7 to 27": 14}, "modes_that_carry_the_most_heat": [{"branch": 3, "at": "q = (1/11, 0, 0)", "equivalent_wavevectors": 6, "frequency_cm-1": 53, "speed_km_per_s": 7.2, "lifetime_ps": 9.3, "percent_of_heat": 8.8}, {"branch": 2, "at": "q = (1/11, 0, 1/9)", "equivalent_wavevectors": 12, "frequency_cm-1": 35, "speed_km_per_s": 3.5, "lifetime_ps": 13, "percent_of_heat": 4.9}, {"branch": 3, "at": "q = (1/11, 0, 1/9)", "equivalent_wavevectors": 12, "frequency_cm-1": 62, "speed_km_per_s": 6.6, "lifetime_ps": 3.1, "percent_of_heat": 4.3}, {"branch": 3, "at": "q = (0, 0, 1/9)", "equivalent_wavevectors": 2, "frequency_cm-1": 37, "speed_km_per_s": 5.2, "lifetime_ps": 22, "percent_of_heat": 4.0}, {"branch": 1, "at": "q = (1/11, 0, 1/9)", "equivalent_wavevectors": 12, "frequency_cm-1": 31, "speed_km_per_s": 4.4, "lifetime_ps": 6.6, "percent_of_heat": 4.0}, {"branch": 3, "at": "q = (1/11, 1/11, 0)", "equivalent_wavevectors": 6, "frequency_cm-1": 88, "speed_km_per_s": 6.0, "lifetime_ps": 3.5, "percent_of_heat": 1.7}, {"branch": 2, "at": "q = (1/11, 0, 0)", "equivalent_wavevectors": 6, "frequency_cm-1": 29, "speed_km_per_s": 4.1, "lifetime_ps": 5.4, "percent_of_heat": 1.6}, {"branch": 3, "at": "q = (1/11, 0, 2/9)", "equivalent_wavevectors": 12, "frequency_cm-1": 81, "speed_km_per_s": 4.6, "lifetime_ps": 2.6, "percent_of_heat": 1.4}], "heat_capacity_weighted_anharmonic_linewidth_percent_of_frequency": 6.5, "cubic_forces_at_classical_thermal_displacements_percent_of_harmonic": 19, "four_phonon_percent_of_heat_carrying_phonons_scattering": 8, "tunnelling_percent_of_conductivity": 24}, "structure": {"cell": {"a": 4.93, "c": 5.366}, "sites": [["Sr", "1a", 0, 0, 0], ["Cr", "1d", "1/3", "2/3", 0.5], ["As", "1f", "2/3", "1/3", 0.5], ["O", "6l", 0.3971, 0.0044, 0.6956]], "relaxed_in": "r²SCAN+U (U = 1 eV on Cr)", "starting_structure": "a calculated one from the Alexandria database"}, "ground_state": {"method": "r²SCAN+U", "program": "dft", "energy_above_hull_meV_per_atom": 113, "magnetic_order": "ferromagnetic", "kind_of_order_is_decided_in_this_method": false}, "notes_on_the_results": {"notes": ["The conductivity would be 7% higher without four-phonon scattering, and unchanged in the relaxation-time approximation.", "Our own correction for the longest sound waves, which phono3py's mesh samples poorly, gives 10% of the conductivity.", "The grains' walls are taken to scatter every phonon. The conductivity in grains includes 0.61 W/(m K) of tunnelling, which was calculated again with the walls' scattering added to the modes' widths. The values by axis within one grain include tunnelling.", "Tunnelling isn't calculated again for the mean values without four-phonon scattering and with one isotope of each element, but is held at 0.61 W/(m K).", "By the fitted force constants, the lowest optical mode at Γ is 122 cm⁻¹, moving the atoms mostly perpendicular to c, with 71% of its kinetic energy on Sr and 13% on O; and the lowest mode of the waves that double the cell, at L, is 50 cm⁻¹, moving the atoms mostly perpendicular to c, with 44% of its kinetic energy on Sr, 28% on O, 16% on As and 12% on Cr. A mode can be low because its atoms are heavy, so these shares needn't show which atom is held most loosely.", "At 600 K its phonons are strongly damped. Heat then also shifts their frequencies, which is left out, and can change the value by a third or more.", "A separate calculation of its harmonic spectrum, by frozen waves, found no imaginary mode at its own wavevectors.", "The remaining notes are on the crystal's structure and ground state.", "The magnetic order is undecided, since the lowest states are too close to rank with confidence.", "The gap depends on the order: in r²SCAN+U and on the same k-points, another state, with opposed spins and no net moment, has a gap that is 0.22 eV wider.", "In our tests on oxides of tetravalent or pentavalent Cr, so narrow a gap in r²SCAN with a U was typically a quarter of HSE06's. So it may be several times too narrow, though the only one that we could set against measurement was too wide."]}, "run_times": {"this_property": ["Drawing of randomly displaced supercells: 2 s on 4 vCPUs (AMD EPYC).", "r²SCAN+U single point, 152 runs (spin-polarised): from 12 s (36 atoms, 12 k-points) to 83 s (45 atoms, 50 k-points) on 16 vCPUs (AMD EPYC), summing to 60 min.", "r²SCAN+U single point, 10 runs (27 atoms, 12 k-points, spin-polarised): 23 to 37 s each on 4 vCPUs (AMD EPYC), summing to 5.3 min.", "PBEsol+U single point, 6 runs (9 atoms, spin-polarised): from 7 s (4×4×4 k-mesh, light settings) to 21 s (8×8×8 k-mesh) on 4 vCPUs (AMD EPYC), summing to 75 s.", "PBEsol+U search for the lowest filling of the orbitals, 2 runs (9 atoms, 3×3×3 k-mesh, spin-polarised, light settings): 5 to 48 s each on 4 vCPUs (AMD EPYC).", "PBEsol+U relaxation (9 atoms, 6×6×6 k-mesh, spin-polarised, 6 steps): 28 s on 4 vCPUs (AMD EPYC).", "PBEsol+U single point with band energies (9 atoms, 448 k-points, bands at 152 k-points, spin-polarised): 17 s on 16 vCPUs (AMD EPYC).", "PBEsol+U single point with band energies, 2 runs (9 atoms, 448 k-points, spin-polarised): 21 s (bands at 25 k-points) and 29 s (bands at 63 k-points) on 4 vCPUs (AMD EPYC).", "PBEsol+U DFPT permittivity and Born charges with their ground state (9 atoms, 448 k-points, further k-points of its own for the field's response, spin-polarised): 35 s on 16 vCPUs (AMD EPYC).", "phono3py and FourPhonon, phonon Boltzmann transport with three-phonon scattering and randomly sampled four-phonon processes, after a fit of force constants to given forces (9 atoms, 1,089 three-phonon q-points): 8.7 min on 16 vCPUs (AMD EPYC).", "Together these used 19 vCPU-hours."]}}